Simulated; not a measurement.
{"formula": "Ca2Bi2Se5", "space_group": "P-3m1", "property": "point defect", "of": {"defect": "Li on Ca's site"}, "method": {"name": "HSE06 supercell at one k-point, with the atoms held where r²SCAN+rVV10 left them after a search in PBEsol, and corrected for its size", "program": "VASP 6.6.1, with our DFT code for the band gap and the permittivities, and pydefect 0.10.1 for the correction"}, "notes": ["Charges from +1 to −1 were calculated, in a supercell of 63 atoms whose images lie 11.0 Å apart. There, at one mean-value k-point, away from Γ, VASP relaxed eight defect structures with PBEsol, and then, with r²SCAN+rVV10, the best at each charge that the defect held. A relaxation stops, often at its first step in the second functional, once it is predicted to gain under 4 meV more in the first or 8 meV in the second, and that gain is counted. One that runs out of steps may have up to 50 meV left. The size correction (after Kumagai and Oba) uses a static permittivity of 12 to 37 by axis.", "Only the nearest neighbours are listed, so longer bonds may be left out.", "A shallow level's depth isn't the hybrid's own, since the model takes its mass and permittivity from the study in r²SCAN.", "The remaining notes are on the crystal's structure and ground state.", "The ground state's two gaps alone don't show whether spin–orbit coupling has inverted the bands.", "Without spin–orbit coupling, the gap in r²SCAN+rVV10 of a compound of Pb, Bi or Po can be far wider than the real one, as it is in PbTe and Bi₂Te₃.", "With spin–orbit coupling a gap in r²SCAN+rVV10 is usually too narrow, unless the bands are inverted, so it needn't be nearer the real one than the gap without."], "caution": "Some of these results are doubtful; see the notes after them.", "structure": {"cell": {"a": 4.163, "c": 16.638}, "sites": [["Ca", "2d", "1/3", "2/3", 0.1027], ["Bi", "2c", 0, 0, 0.3227], ["Se", "1a", 0, 0, 0], ["Se", "2d", "1/3", "2/3", 0.4147], ["Se", "2d", "1/3", "2/3", 0.7955]], "relaxed_in": "r²SCAN+rVV10", "starting_structure": "a calculated one, made by putting other elements into a structure from the Materials Project or the Crystallography Open Database and relaxing it with the learned potential PET-OMat"}, "values": {"host_band_gap_eV": 1.44, "stable_charges": [0, -1], "transition_levels": [{"charges": "0/-1", "above_valence_band_eV": 0.01, "below_conduction_band_eV": 1.43, "kind": "shallow acceptor"}]}, "ground_state": {"method": "r²SCAN+rVV10", "program": "our DFT code", "energy_above_hull_meV_per_atom": 15, "magnetic_order": "none"}, "notes_on_the_results": {"notes": ["VASP then ran HSE06 on two of the defect's structures and on the perfect cell, with the atoms held. Those are the states that were stable in r²SCAN or might become so, and the hybrid hasn't tested any other charge. The valence-band top is the perfect cell's highest level, moved by r²SCAN's step from its k-point to the true top, and the gap of 1.4 eV is HSE06's by our DFT code. These values leave out spin–orbit coupling, which narrows the ground state's gap by 0.69 eV.", "As the Fermi level rises through the gap, the defect's charge goes from 0 to −1. (0/−1) is shallow: no deeper state of its hole was found, and a hydrogen-like model with a calculated band mass of 0.59 free-electron masses binds it by roughly 0.013 eV. No positive state was found to be stable in the gap.", "Counting from the valence-band top, the study from r²SCAN+rVV10's energies, in the same gap, has (0/−1) shallow, about 0.013 eV from the valence-band top by a hydrogen-like model.", "At a charge of −1, it has 6 Se at 2.91 to 2.97 Å, where Ca had 6 Se at 2.94 Å.", "In HSE06 some of the charge is in a band at a charge of 0, so that state is left out.", "These further numbers aren't settled. A state at a charge of 0 isn't counted, since some of the charge is in a band. If it is counted, then by HSE06's own states, at 0 and −1, (0/−1) lies 0.10 eV inside the valence band. The energy of so spread a hole depends on the cell. At its one k-point, the perfect crystal's highest filled level lies 0.20 eV below the valence-band top, and the hole gains up to 0.07 eV by exchange with itself."], "on_the_method": {"known_error": "Only two deep acceptors' levels were checked, which were 0.06 and 0.13 eV deeper than measured."}}, "run_times": {"this_property": ["Our DFT code, r²SCAN single point, 2 runs (9 atoms): 6 s (36 k-points) and 13 s (225 k-points) on 4 vCPUs (AMD EPYC).", "Our DFT code, r²SCAN single point with band energies, 2 runs (9 atoms, 36 k-points): 7 s (bands at 5 k-points) and 18 s (bands at 59 k-points) on 4 vCPUs (AMD EPYC).", "Our DFT code, HSE06 single point (9 atoms, 98 k-points): 47 s on 16 vCPUs (AMD EPYC).", "Our DFT code, r²SCAN single point with band energies (9 atoms, 98 k-points, bands at 4 k-points): 9 s on 4 vCPUs (AMD EPYC).", "Our DFT code, r²SCAN DFPT Γ-point phonons, permittivity and Born charges with their ground state (9 atoms, 144 k-points, further k-points of its own for the field's response): 55 s on 16 vCPUs (AMD EPYC).", "pydefect, finite-size charge corrections, 9 runs: 2 to 4 s each on 4 vCPUs (AMD EPYC), summing to 27 s.", "Its runs, timed or not, include those on the perfect crystal, and the semilocal search for the defect's structures."]}}